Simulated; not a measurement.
{"formula": "AmIF", "space_group": "P4/nmm", "property": "altermagnetism and spin splitting", "method": {"name": "r²SCAN+rVV10", "program": "dft", "known_error": "Its classing of a given order agreed with a second analysis for all 137 antiferromagnets in our tests, so it is as sure as the calculated order and structure."}, "notes": ["In the calculated order, spins are opposed in half of the Am–Am pairs at 4.10 Å and in all at 4.21 Å. The real crystal's pattern can be another.", "The values leave out spin–orbit coupling.", "The remaining notes are on the crystal's structure and ground state.", "Nearly all the compounds of Am from which the hull is built are copies of like elements' compounds, so a missing competing phase is likelier than usual.", "In our tests against measurement, r²SCAN bound trivalent americium too weakly, by about 0.8 eV for each Am atom, and tetravalent by 0.4. So it can make americium divalent where it really isn't.", "r²SCAN puts the filled 5f levels of americium too high and the empty ones too low, so the real gap may be much wider than r²SCAN's, as it was by 1.5 to 2 eV in our tests of three dioxides.", "With spin–orbit coupling a gap in r²SCAN+rVV10 is usually too narrow, so it needn't be nearer the real one than the gap without.", "r²SCAN+rVV10 can choose the wrong magnetic order, or give one to a crystal that really has none."], "structure": {"origin_choice": 2, "cell": {"a": 4.211, "c": 8.593}, "sites": [["Am", "2c", 0.25, 0.25, 0.1639], ["I", "2c", 0.25, 0.25, 0.663], ["F", "2a", 0.75, 0.25, 0]], "relaxed_in": "r²SCAN+rVV10", "starting_structure": "a calculated one, made by putting other elements into a structure from the Materials Project or the Crystallography Open Database, with its cell estimated from like compounds, by learned potentials and a fit to DFT's volumes"}, "values": {"is_altermagnet": false, "largest_spin_moment_within_a_sphere_μB": 6.29}, "ground_state": {"method": "r²SCAN+rVV10", "program": "dft", "energy_above_hull_meV_per_atom": 0, "magnetic_order": "antiferromagnetic"}, "notes_on_the_results": {"notes": ["It isn't an altermagnet, since a translation takes one spin's atoms to the other's, which makes the two spins' bands the same at every k-point. None of the orders that were searched is one."]}}